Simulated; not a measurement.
{"material": "amorphous Be₀.₉Si₀.₁O₁.₁ on monolayer WS₂", "family": "amorphous insulators on monolayer channels", "design": {"channel": "WS2", "host": "Be", "guest": "Si", "share": 0.1, "nitrogen": 0}, "what": "band alignment of amorphous Be₀.₉Si₀.₁O₁.₁ and monolayer WS₂, as the mean of 16 stacks", "method": "A stack is periodic, with one perfect trigonal prismatic sheet of 12 formula units between the two faces of a film of the insulator. The film was melted and quenched alone by the learned potential PET-MAD, with every mass set to 25 u, and four hydrogens on each face, which extra anions balance (two H₂O in an oxide). Restraints kept it within 21 Å, the anions apart, and each hydrogen on an anion near its face. That potential, with D3's dispersion, laid the sheet on the film and set the stack's height. Then r²SCAN+rVV10 relaxed its atoms for up to about eight steps at Γ, and r²SCAN at one other k-point lined up the sheet and the film's middle by the potentials at their atoms. The insulator's edges are medians over 6 cells of the glass alone, which PET-MAD quenched and r²SCAN relaxed. They are from PBE0 with 1/ε∞ of exact exchange, in one snapshot of PET-MAD's zero-point and 300 K vibrations. The sheet is cut from the 2H crystal, as r²SCAN+rVV10 relaxes that. Its edges are the free sheet's in HSE06, each moved as spin–orbit coupling moves r²SCAN's. The code is our DFT code, but for the crystal, the spin–orbit shifts and the glass's ε∞, which are VASP's. The optical permittivity is from r²SCAN in VASP.", "check_against_measurements": {"summary": "This method failed its check, against 20 barriers for holes by photoemission on MoS₂ and WS₂ of one or more layers. A change of insulator was 1.31 eV off (root mean square), where 0.5 was allowed and predicting no change gives 1.28. The values were 1.0 eV off, and the worst, one each of TiO₂ and ZnO, 2.5 eV. Three changes of channel on silica were 0.95 eV off, against 0.57. Six conduction edges by internal photoemission were from 0.4 eV too low to 1.4 eV too high. These figures are from before hydrogen was tethered to the anions in the melt. The channel's gap, which the barrier for electrons subtracts, is unchecked, as are the density, the permittivity and the bonds.", "properties": {}}, "caveats": ["The barriers rest on the dipoles of the film's faces, which the potential and the assumed amount of hydrogen set, and the standard errors leave that out. The potential feels no long-range field, and nothing keeps a film unpolarised. So a stack's barriers are for the film's middle, between faces whose own can differ by 2 eV. An insulator that is grown on a sheet may meet it quite differently, and its screening of the sheet's gap isn't included.", "A stack has a gap if r²SCAN gives it over 0.3 eV at its one k-point. The others are averaged in, and the mean is unsound if they are the majority.", "By our own rule, a cell is partly crystallised if its cations' strongest Bragg peak is over half a perfect crystal's. Glassy ones have 0.15 to 0.4 of it, and some lie between.", "The hybrid's gaps of these glasses can miss those of real films by about 2 eV either way. Silica's is 9.9 eV against a measured 8.9 (Afanas'ev and Stesmans, 2000).", "The quick quench leaves defects in some films, such as molecules of water, or silicon with under four anions."], "percent_of_stacks_with_a_gap": 100.0, "channel_gap_ev": 2.09, "values": {"electron_barrier_ev": 3.267, "hole_barrier_ev": 3.126, "insulator_gap_ev": 8.483, "density_g_cm3": 2.351, "optical_permittivity": 2.562}, "standard_errors_of_sampling": {"electron_barrier_ev": 0.11, "hole_barrier_ev": 0.126, "insulator_gap_ev": 0.087, "density_g_cm3": 0.03, "optical_permittivity": 0.021}, "standard_deviation_between_stacks_ev": 0.37, "with_the_glass_edges_from": {"r2scan": {"electron_barrier_ev": 2.393, "hole_barrier_ev": 0.94}, "hse06": {"electron_barrier_ev": 2.654, "hole_barrier_ev": 1.812}, "dielectric_dependent_pbe0_at_rest": {"electron_barrier_ev": 3.435, "hole_barrier_ev": 3.238}}, "partly_crystallised_but_counted_with_the_rest": {"stacks": "0 of 16", "cells_of_the_glass": "0 of 6"}, "estimate_for_four_sheets": {"how": "No such stack was calculated. Four free sheets' edges are placed by the potentials at their outermost sheet's atoms, in the monolayer's line-up. They are from a 6×6 k-mesh, which can widen the gap by about 0.1 eV.", "electron_barrier_ev": 3.302, "hole_barrier_ev": 3.507, "channel_gap_ev": 1.674}, "definitions": "The barrier for holes is the channel's valence edge less the insulator's, and that for electrons is the insulator's conduction edge less the channel's. By our own rule, the glass's valence edge passes over one filled level for every 20 anions, which in oxides usually puts it 0.2 to 0.7 eV under the highest, and with nitrogen can put it further. Its conduction edge passes over up to as many empty levels that are spread over fewer than ten atoms.", "run_times": ["r²SCAN and HSE06 on the channel in our DFT code, 2 runs (3 to 12 atoms): 22 to 28 s each on 16 vCPUs (AMD EPYC, Intel Xeon).", "melt, quench and vibrations of the glass with PET-MAD, 6 runs (145 atoms): 2,583 to 5,007 s each on 4 vCPUs (AMD EPYC).", "r²SCAN relaxation of the glass in our DFT code, 6 runs (145 atoms): 66 to 202 s each on 16 vCPUs (AMD EPYC).", "levels of the glass in our DFT code, once with HSE06 and twice with dielectric-dependent PBE0, 6 runs (145 atoms): 202 to 421 s each on 16 vCPUs (AMD EPYC, Intel Xeon).", "melt and quench of the film with PET-MAD, 16 runs (172 atoms): 2,074 to 4,682 s each on 4 vCPUs (AMD EPYC).", "relaxation of the sheet on the film with PET-MAD and D3, 16 runs (208 atoms): 339 to 946 s each on 4 vCPUs (AMD EPYC).", "r²SCAN+rVV10 relaxation of the stack in our DFT code, 16 runs (208 atoms): 47 to 109 s each on 16 vCPUs (AMD EPYC, Intel Xeon)."]}